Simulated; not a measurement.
{"formula": "CrPd12Al3", "space_group": "P4/mmm", "property": "relaxed structure and formation energy", "method": {"name": "r²SCAN", "program": "dft", "known_error": "On magnetic metals in our tests, it missed measured formation enthalpies by 0.08 eV per atom and volumes by 2% on average. Its competing phases and elements may have used any of our builds. Put on one zero, their energies agreed within 0.13 meV per atom in nine of ten, but about one magnetic run in fifty ended in another state."}, "notes": ["A learned potential took the relaxation's first steps, and DFT finished it. No distortion of lower symmetry was looked for, except any that an order of spins or orbitals brings, so the crystal may be unstable against one.", "The hull is built from a list of measured and predicted phases of these elements, in the same method. Most of those were relaxed by a learned potential and then loosely by DFT, which in a few left the potential's cell as it was.", "In our tests the cohesive energies of 22 transition metals missed by 0.4 eV per atom on average, and a compound carries its elements' errors in proportion.", "The states at the Fermi level are averaged over about 0.1 eV.", "A label such as Pd1 counts that element's sites, in the structure's order.", "The formation energy is relative to antiferromagnetic bcc Cr, fcc Pd (ferromagnetic in r²SCAN, unlike the real metal; the moments lower that metal by about 10 meV per Pd atom) and fcc Al.", "Our list of phases has no other structure of this formula, so none was compared.", "r²SCAN puts the magnetic metals Cr, Fe and Co too low in energy beside many of their compounds, so one that has been made can seem unstable, most of all where that element is among its competing phases. In our tests, the formation energies of CoSb, Co₂P, Zr₂Co, HfCo₂, FeGe, FeSi and Cr₃Si lay about 0.1 to 0.2 eV per atom above measured ones, but those of Pt's alloys with Cr or Fe (CrPt₃, FePt, FePt₃ and Fe₃Pt) lay about as far below.", "r²SCAN can give a metal moments that are too large, or that the real one lacks, and can choose the wrong order."], "structure": {"cell": {"a": 3.884, "c": 15.448}, "sites": [["Cr", "1a", 0, 0, 0], ["Pd", "1c", 0.5, 0.5, 0], ["Pd", "1d", 0.5, 0.5, 0.5], ["Pd", "2h", 0.5, 0.5, 0.2502], ["Pd", "4i", 0, 0.5, 0.1266], ["Pd", "4i", 0, 0.5, 0.3752], ["Al", "1b", 0, 0, 0.5], ["Al", "2g", 0, 0, 0.2529]], "relaxed_in": "r²SCAN", "before_relaxation": {"source": "a calculated one from the Alexandria database", "space_group": "P4/mmm", "cell": {"a": 3.907, "c": 15.616}, "sites": [["Cr", "1a", 0, 0, 0], ["Pd", "1c", 0.5, 0.5, 0], ["Pd", "1d", 0.5, 0.5, 0.5], ["Pd", "2h", 0.5, 0.5, 0.2497], ["Pd", "4i", 0, 0.5, 0.1255], ["Pd", "4i", 0, 0.5, 0.3749], ["Al", "1b", 0, 0, 0.5], ["Al", "2g", 0, 0, 0.2523]]}}, "values": {"formation_energy_eV_per_atom": -0.493, "energy_above_hull_meV_per_atom": 36, "cohesive_energy_eV_per_atom": 4.46, "band_gap_eV": 0.0, "states_at_fermi_level_per_eV_per_atom": 0.73, "unenhanced_sommerfeld_coefficient_mJ_per_K2_per_mol_of_atoms": 1.71, "density_g_per_cm3": 10.05, "volume_Å3_per_atom": 14.57, "magnetic_order": "antiferromagnetic", "kind_of_order_is_decided_in_this_method": true, "net_moment_μB_per_formula_unit": 0.0, "dimensions_of_bonding": 3, "is_polar": false, "nearest_neighbours_Å": {"Pd–Al": 2.71, "Pd–Pd": 2.72, "Cr–Pd": 2.75}, "neighbours": {"Cr": "12 Pd (4 at 2.75 and 8 at 2.76 Å) [cuboctahedron]", "Pd1": "4 Cr at 2.75 Å and 8 Pd at 2.76 Å [cuboctahedron]", "Pd2, Pd3 and Pd5": "8 Pd at 2.72 to 2.75 Å and 4 Al at 2.71 to 2.75 Å [cuboctahedron]", "Pd4": "8 Pd (2 at 2.72, 4 at 2.75 and 2 at 2.76 Å), 2 Al at 2.75 Å and 2 Cr at 2.76 Å [cuboctahedron]", "Al1 and Al2": "12 Pd at 2.71 to 2.75 Å [cuboctahedron]"}, "shortest_distances_of_other_pairs_Å": {"Al–Al": 3.82, "Cr–Cr": 3.88, "Cr–Al": 3.91}, "lowest_mixture_of_other_formulas": [{"formula": "Pd13Al5", "space_group": "C2/m", "share_of_atoms": 0.562, "formation_energy_eV_per_atom": -0.714, "structure_is_by_analogy": true}, {"formula": "CrPd3", "space_group": "Pm-3m", "share_of_atoms": 0.25, "formation_energy_eV_per_atom": -0.161, "structure_is_from": "the Materials Project"}, {"formula": "Pd5Al", "space_group": "Pnma", "share_of_atoms": 0.188, "formation_energy_eV_per_atom": -0.463, "structure_is_from": "the Materials Project"}], "energy_above_that_mixture_meV_per_atom": 36}, "run_times": {"relaxation_and_ground_state": ["The learned potential PET-OMat, first guess at the structure, which DFT may not use (16 atoms): 8 s on 4 vCPUs (Intel Xeon).", "r²SCAN single point, 3 runs (16 atoms, spin-polarised): from 22 s (36 k-points) to 28 s (200 k-points, light settings) on 4 vCPUs (AMD EPYC), summing to 75 s.", "r²SCAN single point, 8 runs (spin-polarised): from 10 s (16 atoms, 256 k-points, light settings) to 51 s (32 atoms, 400 k-points) on 16 vCPUs (AMD EPYC), summing to 3.3 min.", "r²SCAN relaxation, 2 runs (spin-polarised, 5 steps): 23 s (16 atoms, 196 k-points) and 43 s (32 atoms, 100 k-points) on 16 vCPUs (AMD EPYC).", "r²SCAN single point with band energies (32 atoms, 400 k-points, bands at 65 k-points, spin-polarised): 2.0 min on 16 vCPUs (AMD EPYC).", "Together these used 1.8 vCPU-hours."]}}